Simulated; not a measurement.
{"formula": "IrPSe", "space_group": "P2_1/c", "property": "Mössbauer parameters", "of": {"nucleus": "193Ir"}, "method": {"name": "r²SCAN", "program": "dft", "known_error": "These runs use's own PAW data, which differ from the ground state's."}, "notes": ["Spin–orbit coupling is left out, which can move the gradients at and beside Ir. In our tests it moved some heavy elements' by next to nothing, and Bi's in Bi₂Se₃ by over half.", "The remaining notes are on the crystal's structure and ground state.", "The gap in r²SCAN is typically 20 to 30% too narrow, by our tests."], "caution": "The crystal's structure or ground state is in some doubt; see the notes after the results.", "values": {"sites": {"Ir": {"isomer_shift_mm_per_s": 0.11, "quadrupole_splitting_mm_per_s": 1.45, "Vzz_1e21_V_per_m2": 9.24, "asymmetry": 0.33, "Vzz_axis": "at 47° to its shortest bond (to P)"}}}, "structure": {"cell": {"a": 6.046, "b": 5.83, "c": 5.977, "beta": 102.89}, "sites": [["Ir", "4e", 0.2326, 0.0165, 0.2446], ["P", "4e", 0.1374, 0.1208, 0.8589], ["Se", "4e", 0.3442, 0.6187, 0.1601]], "relaxed_in": "r²SCAN", "starting_structure": "a calculated one from the Alexandria database"}, "ground_state": {"method": "r²SCAN", "program": "dft", "energy_above_hull_meV_per_atom": 27, "magnetic_order": "none"}, "notes_on_the_results": {"notes": ["The parameters are for atoms at rest. Velocities are for the γ ray of 73 keV. The splitting has the sign of eQVzz, for the ground level's tabulated quadrupole moment Q of +751 mb (Stone, IAEA, INDC(NDS)-0833, 2021).", "By Löwdin's projections in the DFT code, Ir's d orbitals hold 7.98 electrons, and dxy + dx²−y² − (dxz + dyz)/2 − dz² is −0.05, with z along the axis of Vzz. These counts move charge from anions to cations, so they compare only between sites with like neighbours, and to about 0.03 electron. A positive imbalance makes Vzz more positive, but uneven p orbitals, which aren't counted, often outweigh it.", "The isomer shift is against Ir metal, from the density at the nucleus by a straight line that is fitted to the measured shifts of 7 sites. So few sites make the known error itself unsure, and five of them are complex ions, which we calculated in salts of our own choice.", "The remaining notes are on the crystal's structure and ground state.", "The crystal lies 27 meV per atom above another structure of this formula, one from our own calculations in space group Pca2_1."]}, "run_times": {"this_property": ["r²SCAN single point with electric field gradients (12 atoms, 200 k-points): 16 s on 4 vCPUs (Intel Xeon).", "r²SCAN single point (12 atoms, 200 k-points): 58 s on 4 vCPUs (Intel Xeon).", "Together these used 4.9 vCPU-minutes."]}}